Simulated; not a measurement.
{"formula": "RbK2CrF8", "space_group": "P2/m", "property": "magnetic ground state among collinear orders", "method": {"name": "r²SCAN+U (U = 1 eV on Cr)", "program": "dft", "known_error": "On oxides and halides with a U in our tests, it told rightly whether a magnet has a net moment or is an antiferromagnet in 158 of 184, missed measured ordered moments by 0.3 μB on average, and gave an order to 10 of 11 that really have none. Its competing phases and elements may have used any of our builds. Put on one zero, their energies agreed within 0.13 meV per atom in nine of ten, but about one magnetic run in fifty ended in another state."}, "notes": ["The moments are spins alone, and a site's is that within a sphere whose radius is about 0.4 of its atom's shortest bond.", "A label such as F1 counts that element's sites, in the structure's order.", "In our tests on five chlorides and bromides, the gap in r²SCAN with a U was up to 1.5 eV too narrow. We have tested no fluoride, whose gap may be several eV too narrow."], "caution": "Some of these results are doubtful; see the notes after them.", "values": {"magnetic_order": "ferrimagnetic", "kind_of_order_is_decided_in_this_method": false, "net_moment_μB_per_formula_unit": 2.0, "magnetisation_T": 0.12, "site_moments_μB": {"Cr": 1.62, "F1": 0.04, "F2": [0.47, -0.47]}, "list_of_orders": [{"order": "parallel spins on Cr with F2 opposed", "energy_meV_per_magnetic_atom": -0.3}, {"order": "spins opposed in none of the Cr–Cr pairs at 4.77 Å, all at 5.42 Å and all at 7.85 Å", "energy_meV_per_magnetic_atom": -0.2}, {"order": "spins opposed in none of the Cr–Cr pairs at 4.77 Å, all at 5.42 Å and none at 7.85 Å", "energy_meV_per_magnetic_atom": -0.2}, {"order": "spins opposed in none of the Cr–Cr pairs at 4.77 Å, none at 5.42 Å and all at 7.85 Å", "energy_meV_per_magnetic_atom": -0.1}, {"order": "parallel spins", "energy_meV_per_magnetic_atom": 0}, {"order": "spins opposed in all of the Cr–Cr pairs at 4.77 Å, all at 5.42 Å and all at 7.85 Å", "energy_meV_per_magnetic_atom": 0.4}]}, "structure": {"cell": {"a": 4.716, "b": 5.438, "c": 7.862, "beta": 103.82}, "sites": [["Rb", "1a", 0, 0, 0], ["K", "2n", 0.3892, 0.5, 0.6914], ["Cr", "1c", 0, 0, 0.5], ["F", "2m", 0.3076, 0, 0.7006], ["F", "2n", 0.2873, 0.5, 0.9974], ["F", "4o", 0.17, 0.2373, 0.3964]], "relaxed_in": "r²SCAN+U (U = 1 eV on Cr)", "starting_structure": "a calculated one from the Alexandria database"}, "ground_state": {"method": "r²SCAN+U", "program": "dft", "energy_above_hull_meV_per_atom": 24}, "notes_on_the_results": {"notes": ["By their coarse meshes of k-points, the list's energies can be several meV off.", "The crystal's relaxation began in space group P-1 with 12 atoms in the primitive cell, and ended within 0.03 Å of the higher symmetry of space group P2/m.", "The magnetic order is undecided, since the orders that were compared may have ended in different structures or states. The values are for the one that ends lowest.", "This is the lowest state found from 25 collinear starts. The list's distances and energies, per Cr, are from rougher runs with fewer k-points, on the structure relaxed from parallel spins. With the two compared states relaxed and with the full k-points, the best other state whose large spins aren't parallel (spins opposed in all of the pairs at 4.77 Å, all at 5.42 Å and none at 7.85 Å) lies 0.6 meV per Cr higher. Spins are opposed in half of the contacts between its F₂ radicals and their nearest Cr atoms, at 4.69 Å. The list leaves out this state, since none of those runs has its radicals' directions, and by the final runs it lies 21 meV per Cr below the list's zero. In the list, an opposed order is told only by its metal spins, though those on F were started in several directions, which changes the energy too.", "The electrons with a U may settle in several states, and this is the lowest that a search found in this cell."]}}